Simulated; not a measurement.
{"formula": "Ba2CaMnV2F14", "space_group": "C2/c", "property": "electric field gradients and quadrupole couplings", "method": {"name": "r²SCAN+U (U = 1.7 eV on Mn and 1 eV on V)", "program": "dft", "known_error": "In our tests on 74 crystals, none a known magnet or with a U, 83 quadrupole couplings lay typically 10% from the measured ones, but small ones can be far off, and in four salts with nearly degenerate d orbitals Fe's Mössbauer splittings were mostly 1.6 to 3 times too large."}, "notes": ["The gradients are for atoms at rest. Vzz is the tensor's principal value of largest size. A coupling is the size of eQVzz/h, for the isotope's tabulated quadrupole moment Q (Stone, IAEA, INDC(NDS)-0833, 2021). A site's number counts its element's sites in the structure's order.", "The gradients are those of the magnetic state, whose order, uneven filling of the orbitals or slight distortion can give a site a gradient or an asymmetry that the structure's symmetry forbids. Where it makes a site's atoms differ, the largest is given. An NQR line leaves out the hyperfine field of that order, which would split it.", "The remaining notes are on the crystal's structure and ground state.", "In our tests on five chlorides and bromides, the gap in r²SCAN with a U was up to 1.5 eV too narrow. We have tested no fluoride, whose gap may be several eV too narrow.", "r²SCAN+U can choose the wrong magnetic order, or give one to a crystal that really has none."], "caution": "Some of these results are doubtful; see the notes after them.", "values": {"sites": {"Ba": {"Vzz_1e21_V_per_m2": 5.12, "asymmetry": 0.43, "isotope": "137Ba", "quadrupole_coupling_size_MHz": 29.2, "highest_NQR_line_MHz": 15.0}, "Ca": {"Vzz_1e21_V_per_m2": -3.18, "asymmetry": 0.91, "isotope": "43Ca", "quadrupole_coupling_size_MHz": 3.14, "highest_NQR_line_MHz": 0.613}, "Mn": {"Vzz_1e21_V_per_m2": 5.75, "asymmetry": 0.73, "isotope": "55Mn", "quadrupole_coupling_size_MHz": 45.9, "highest_NQR_line_MHz": 12.7}, "V": {"Vzz_1e21_V_per_m2": -9.11, "asymmetry": 0.3, "Vzz_axis": "towards a neighbouring F", "isotope": "51V", "quadrupole_coupling_size_MHz": 11.5, "highest_NQR_line_MHz": 2.43}, "F1": {"Vzz_1e21_V_per_m2": 5.27, "asymmetry": 0.34}, "F2": {"Vzz_1e21_V_per_m2": 3.91, "asymmetry": 0.93}, "F3": {"Vzz_1e21_V_per_m2": 6.5, "asymmetry": 0.7}, "F4": {"Vzz_1e21_V_per_m2": 4.93, "asymmetry": 0.71}, "F5": {"Vzz_1e21_V_per_m2": 5.02, "asymmetry": 0.79}, "F6": {"Vzz_1e21_V_per_m2": 4.76, "asymmetry": 0.19}, "F7": {"Vzz_1e21_V_per_m2": 4.57, "asymmetry": 0.94}}}, "structure": {"cell": {"a": 13.743, "b": 5.392, "c": 15.009, "beta": 91.88}, "sites": [["Ba", "8f", 0.1908, 0.4579, 0.1221], ["Ca", "4e", 0, 0.9458, 0.25], ["Mn", "4a", 0, 0, 0], ["V", "8f", 0.1207, 0.4983, 0.876], ["F", "8f", 0.009, 0.4003, 0.6562], ["F", "8f", 0.0567, 0.0968, 0.1235], ["F", "8f", 0.0867, 0.3182, 0.4855], ["F", "8f", 0.1253, 0.2223, 0.2981], ["F", "8f", 0.1292, 0.2045, 0.9522], ["F", "8f", 0.1611, 0.2806, 0.7754], ["F", "8f", 0.2476, 0.0528, 0.5881]], "relaxed_in": "r²SCAN+U (U = 1.7 eV on Mn and 1 eV on V)", "starting_structure": "a calculated one from the Materials Project"}, "ground_state": {"method": "r²SCAN+U", "program": "dft", "energy_above_hull_meV_per_atom": 0, "magnetic_order": "antiferromagnetic"}, "notes_on_the_results": {"notes": ["By Löwdin's projections, V's d orbitals hold 3.11 electrons, and dxy + dx²−y² − (dxz + dyz)/2 − dz² is −0.76, with z along the axis of Vzz. These counts move charge from anions to cations, so they compare only between sites with like neighbours, and to about 0.03 electron. A positive imbalance makes Vzz more positive, but uneven p orbitals, which aren't counted, often outweigh it.", "Where the asymmetry is near 1, Vzz's sign and axis say little.", "The remaining notes are on the crystal's structure and ground state.", "The electrons with a U may settle in several states, and this is the lowest that a search found in this cell."]}, "run_times": {"this_property": ["r²SCAN+U single point with electric field gradients (80 atoms, 48 k-points, spin-polarised): 11 min on 16 vCPUs (AMD EPYC).", "r²SCAN+U single point (80 atoms, 48 k-points, spin-polarised): 5.1 min on 32 vCPUs (AMD EPYC).", "Together these used 5.6 vCPU-hours."]}}